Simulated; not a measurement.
{"formula": "TbYSi2O7", "space_group": "C2", "property": "effective masses", "method": {"name": "r²SCAN without spin–orbit coupling or phonons, as the bare bands' conductivity masses, averaged over each edge's carriers at 300 K", "program": "Our DFT code and BoltzTraP2 26.3.1"}, "notes": ["A carrier's mass is the harmonic mean over directions.", "The distance to the next band is the least at one k-point, among the states within 0.1 eV of the edge.", "Real 4f levels, which are left out, can lie within the gap, and then take the place of a band edge.", "The remaining notes are on the crystal's structure and ground state.", "Tb is calculated as trivalent, with its 4f electrons held in the core, so their moment and levels are left out. Its PAW file is pslibrary's, regenerated with an added f projector that was set by agreement with VASP.", "Tb's filled 4f level can really lie above the anions' bands, and narrow the gap greatly.", "The gap in r²SCAN is usually too narrow, unless a real 4f level lies inside it."], "caution": "Some of these results are doubtful; see the notes after them.", "structure": {"cell": {"a": 6.899, "b": 9.008, "c": 4.735, "beta": 101.7}, "sites": [["Tb", "2a", 0, 0, 0], ["Y", "2a", 0, 0.3877, 0], ["Si", "4c", 0.2178, 0.695, 0.4133], ["O", "2b", 0, 0.699, 0.5], ["O", "4c", 0.1208, 0.1944, 0.2857], ["O", "4c", 0.234, 0.5458, 0.2237], ["O", "4c", 0.2381, 0.843, 0.2226]], "relaxed_in": "r²SCAN", "starting_structure": "a calculated one from the Alexandria database"}, "values": {"electron_mass_mₑ": 0.55, "electron_masses_by_direction_mₑ": {"at 24° from c": 0.51, "at 2° from [101]": 0.56, "along b": 0.6}, "electron_density_of_states_mass_mₑ": 0.54, "effective_density_of_conduction_states_at_300_K_per_cm3": 1e+19, "conduction_bottom_at": "Γ", "distance_to_the_next_conduction_band_eV": 0.9, "hole_mass_mₑ": 3.2, "hole_masses_by_direction_mₑ": {"at 2° from [10−1]": 1.8, "along b": 4.9, "at 20° from [101]": 5.0}, "hole_density_of_states_mass_mₑ": 4.1, "effective_density_of_valence_states_at_300_K_per_cm3": 2.1e+20, "valence_top_at": "Γ", "distance_to_the_next_valence_band_eV": 0.08}, "ground_state": {"method": "r²SCAN", "program": "our DFT code", "energy_above_hull_meV_per_atom": 2, "magnetic_order_without_4f_moments": "none"}, "notes_on_the_results": {"on_the_method": {"known_error": "We have no test on bands as narrow as its holes', whose masses depend strongly on the functional, and whose real carriers often hop as small polarons."}}, "run_times": {"this_property": ["Our DFT code, r²SCAN single point with band energies (11 atoms, 75 k-points, bands at 109 k-points): 23 s on 4 vCPUs (Intel Xeon).", "Our DFT code, r²SCAN single point with band energies, 4 runs (11 atoms, 75 k-points): from 11 s (bands at 197 k-points) to 18 s (bands at 320 k-points) on 16 vCPUs (Intel Xeon), summing to 57 s.", "BoltzTraP2, band interpolation and Boltzmann transport (11 atoms, 4 bands, 569 irreducible k-points): 11 s on 4 vCPUs (AMD EPYC).", "Together these used 17 vCPU-minutes."]}}